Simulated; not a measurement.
{"formula": "AgGaSn3", "space_group": "C2/m", "property": "electric field gradients and quadrupole couplings", "method": {"name": "r²SCAN", "program": "dft", "known_error": "In our tests on 74 crystals, 83 quadrupole couplings of various elements lay typically 10% from the measured ones, and within 25% four times in five, though small ones can be far off."}, "notes": ["The gradients are for atoms at rest. Vzz is the tensor's principal value of largest size. A coupling is the size of eQVzz/h, for the isotope's tabulated quadrupole moment Q (Stone, IAEA, INDC(NDS)-0833, 2021). A site's number counts its element's sites in the structure's order.", "Spin–orbit coupling is left out, which can move the gradients at and beside Sn. In our tests it moved some heavy elements' by next to nothing, and Bi's in Bi₂Se₃ by over half.", "The remaining notes are on the crystal's structure and ground state.", "r²SCAN puts grey tin, the reference for Sn, about 0.1 eV per atom too far below white tin, the metal (against the real difference in Mehl et al., arXiv:2010.07168). So a metal's formation energy can be about 0.1 eV too high for each Sn atom, as our fit to measured intermetallics also finds, with a wide scatter. That changes its energy above the hull only where elemental Sn is a competing phase."], "caution": "Some of these results are doubtful; see the notes after them.", "values": {"sites": {"Ag": {"Vzz_1e21_V_per_m2": 2.39, "asymmetry": 0.92}, "Ga": {"Vzz_1e21_V_per_m2": -6.15, "asymmetry": 0.76, "Vzz_axis": "at 16° to its shortest bond (to Ag)", "isotope": "69Ga", "quadrupole_coupling_size_MHz": 25.4, "highest_NQR_line_MHz": 13.9}, "Sn1": {"Vzz_1e21_V_per_m2": -11.8, "asymmetry": 0.46}, "Sn2": {"Vzz_1e21_V_per_m2": -9.12, "asymmetry": 0.87}}}, "structure": {"cell": {"a": 9.748, "b": 9.54, "c": 6.632, "beta": 123.88}, "sites": [["Ag", "4i", 0.2213, 0, 0.3341], ["Ga", "4i", 0.4636, 0, 0.2592], ["Sn", "4i", 0.1201, 0, 0.8279], ["Sn", "8j", 0.1723, 0.2992, 0.2284]], "relaxed_in": "r²SCAN", "starting_structure": "a calculated one from the Alexandria database"}, "ground_state": {"method": "r²SCAN", "program": "dft", "energy_above_hull_meV_per_atom": 179, "magnetic_order": "none"}, "notes_on_the_results": {"notes": ["By Löwdin's projections, Ga's p orbital along the axis of Vzz holds 0.78 electrons, and the two across it 0.61 each on average. These counts move charge from anions to cations, so they compare only between sites with like neighbours, and to about 0.03 electron. In our tests an imbalance of under 0.2 electron followed the gradient poorly.", "At Ag, Sn1 and Sn2, a coarser mesh of k-points may change the gradient by up to a quarter, or by 0.04 × 10²¹ V/m² where it is small.", "Where the asymmetry is near 1, Vzz's sign and axis say little."]}, "run_times": {"this_property": ["r²SCAN single point with electric field gradients, 2 runs (10 atoms): 37 s (768 k-points) and 46 s (1,573 k-points) on 16 vCPUs (Intel Xeon).", "r²SCAN single point (10 atoms, 360 k-points): 26 s on 16 vCPUs (Intel Xeon).", "Together these used 29 vCPU-minutes."]}}